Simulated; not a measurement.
{"material": "Fm-3m TaC(100) on Pm-3m HoRh(110)", "family": "joints between two conductors", "design": {"substrate": "HoRh", "film": "TaC", "fit": 1}, "method": "One abrupt interface between two stoichiometric slabs in vacuum, at 0 K, with the film strained to the substrate. Indices are on the axes of each space group's standard setting. Each crystal was relaxed beforehand in r²SCAN+rVV10 in VASP. The learned potential PET-MAD ranked its faces and endings, and with D3 chose the arrangement, and but for magnetic metals and some other magnets set the film's thinning and inner displacements and each slab's far face, which DFT holds as they are. r²SCAN+rVV10 in our DFT code (PAW, 480 eV, dipole correction) relaxed up to 6 Å on each side of the interface, and the same atoms of each slab alone, for up to three pairs of endings. The values are those of the pair with the highest work of separation less the cost of its two cuts, which is the potential's less what the bare slabs gain in DFT.", "check_against_measurements": {"summary": "The works were compared with published values for 30 pairs. The 6 pairs of solid elements, whose values rest on estimated surface energies, were 0.27 J/m² off (root mean square), but the 24 of a metal on a carbide, nitride or boride, mostly measured as liquid drops and then raised by 28% (the median by which the solid metals' calculated surface energies exceed their liquids' measured surface tensions), were 1.3 J/m² too high on average, and their differences hardly beat predicting none (1.15 against 1.26 J/m²). The work functions of 41 faces, nearly all of elements, were 0.31 eV off, and 0.11 eV too low on average. Works between other compounds, and the distance, are unchecked. About a fifth of the library was added after this comparison: most of its magnets, ordered alloys and semimetals, every crystal of over 24 atoms, and those with Pr, Nd or a noble gas.", "properties": {"work of separation": {"bar": "missed, with an error in a change of 1.18 J/m², against a bar of 0.45 and 1.44 for predicting no change", "least_change_taken_as_resolved": "1.45 J/m²"}, "contact potential": {"bar": "missed, with an error in a change of 0.41 eV, against a bar of 0.30 and 0.82 for predicting no change", "least_change_taken_as_resolved": "0.45 eV"}}}, "warnings": ["The 4f electrons of Ho are held in the core, as for a trivalent atom, by pslibrary's PAW files with an added f projector that was set by agreement with VASP.", "Nothing tests how far the two crystals would react in time, or whether this interface could be grown. Other faces, endings or oxygen contents can give very different values."], "caution": "Some of these results are doubtful; see the notes after them.", "substrate": {"formula": "HoRh", "space_group": "Pm-3m", "lattice_lengths_A": [3.374, 3.374, 3.374], "face": "(110)", "cells_in_the_ending": 1, "outer_planes_before_relaxing": "HoRh, HoRh at 2.4 Å", "on_the_relaxed_bare_face": "each element's outermost atom lies at a depth of 0.0 Å for Ho and 0.3 Å for Rh", "bare_work_function_eV": 3.76}, "film": {"formula": "TaC", "space_group": "Fm-3m", "lattice_lengths_A": [4.455, 4.455, 4.455], "face": "(100)", "cells_in_the_ending": 1, "outer_planes_before_relaxing": "TaC, TaC at 2.2 Å", "on_the_relaxed_bare_face": "each element's outermost atom lies at a depth of 0.0 Å for C and 0.2 Å for Ta", "note": "The lattice lengths are the unstrained crystal's, and the bare levels the strained film's.", "bare_work_function_eV": 3.67}, "fit": "10 cells of TaC(100) on 6 of HoRh(110), with [021] along [1-10], in 96.6 Å² and 180 atoms; the film is strained by +1.6% and −4.2% in the plane and +0.5% along its normal", "values": {"work_of_separation_J_per_m2": 2.38, "shortest_distance_across_A": 2.08, "contact_potential_eV": -0.09}, "standard_errors": {}, "definitions": {"work_of_separation_J_per_m2": "The energy to part the interface into two relaxed slabs, with the film still strained.", "shortest_distance_across_A": "The shortest distance between an atom of the substrate and one of the film.", "contact_potential_eV": "The film's work function less the substrate's, on the bare faces that join."}, "search": ["the learned potential PET-MAD, with D3's dispersion, relaxed 32 placings, and has a work of separation of 2.39 J/m² for this one", "HoRh ends, before relaxing and in one cell of its face, in HoRh, HoRh at 2.4 Å", "TaC ends, before relaxing and in one cell of its face, in TaC, TaC at 2.2 Å", "the potential has no spin, and was given Y in place of Ho"], "other_endings": [], "bonding": "shortest distance across 2.08 Å (C–Rh, the film's atom first); contacts within 1.17 times their covalent radii and 0.7 Å of both atoms' shortest: C–Rh 3.1 per nm² at 2.08–2.24 Å, C–Ho 8.3 per nm² at 2.51–2.92 Å, Ta–Rh 7.2 per nm² at 2.85–3.44 Å, Ta–Ho 8.3 per nm² at 2.97–3.39 Å", "structure": {"cell_A": [[0.0, 9.544, 0.0], [-10.123, 0.0, 0.0], [0.0, 0.0, 38.4]], "symbols": "Ho Rh Ho Rh Ho Rh Ho Rh Ho Rh Ho Rh Ho Rh Ho Rh Ho Rh Ho Rh Ho Rh Ho Rh Ho Rh Ho Rh Ho Rh Ho Rh Ho Rh Ho Rh Ho Rh Ho Rh Ho Rh Ho Rh Ho Rh Ho Rh Ho Rh Ho Rh Ho Rh Ho Rh Ho Rh Ho Rh Ta C Ta C Ta C Ta C Ta C Ta C Ta C Ta C Ta C Ta C Ta C Ta C Ta C Ta C Ta C Ta C Ta C Ta C Ta C Ta C Ta C Ta C Ta C Ta C Ta C Ta C Ta C Ta C Ta C Ta C Ta C Ta C Ta C Ta C Ta C Ta C Ta C Ta C Ta C Ta C Ta C Ta C Ta C Ta C Ta C Ta C Ta C Ta C Ta C Ta C Ta C Ta C Ta C Ta C Ta C Ta C Ta C Ta C Ta C Ta C", "substrate_atoms": 60, "positions_from_the_learned_potential_A": [[-6.75, 9.54, 7.45], [-5.06, 2.38, 7.71], [-6.75, 2.38, 9.94], [-5.06, 9.54, 9.85], [-6.75, 0.0, 12.35], [-5.06, 2.39, 12.35], [-6.8, 2.38, 14.69], [-5.02, 0.02, 14.72], [-6.51, 0.12, 17.19], [-5.06, 2.39, 16.82], [-6.75, 4.77, 7.45], [-5.06, 7.15, 7.71], [-6.75, 7.16, 9.94], [-5.06, 4.77, 9.85], [-6.75, 4.77, 12.35], [-5.06, 7.16, 12.35], [-6.72, 7.13, 14.85], [-5.11, 4.75, 14.72], [-6.99, 4.55, 17.2], [-5.06, 7.16, 17.64], [-3.37, 9.54, 7.45], [-1.68, 2.38, 7.71], [-3.37, 2.38, 9.94], [-1.69, 9.54, 9.85], [-3.37, 0.0, 12.35], [-1.69, 2.39, 12.35], [-3.32, 2.4, 14.69], [-1.63, 9.53, 14.77], [-3.13, 0.23, 17.2], [-1.49, 2.37, 17.16], [-3.37, 4.77, 7.45], [-1.68, 7.15, 7.71], [-3.37, 7.16, 9.94], [-1.69, 4.77, 9.85], [-3.37, 4.77, 12.35], [-1.69, 7.16, 12.35], [-3.4, 7.19, 14.85], [-1.74, 4.81, 14.77], [-3.61, 4.65, 17.19], [-1.92, 7.22, 17.36], [-10.12, 9.54, 7.45], [-8.43, 2.38, 7.71], [-10.12, 2.38, 9.94], [-8.44, 9.54, 9.85], [0.0, 0.0, 12.35], [-8.44, 2.39, 12.35], [-10.12, 2.39, 14.78], [-8.39, 9.5, 14.77], [-9.83, 9.39, 17.21], [-8.64, 2.41, 17.18], [-10.12, 4.77, 7.45], [-8.43, 7.15, 7.71], [-10.12, 7.16, 9.94], [-8.44, 4.77, 9.85], [0.0, 4.77, 12.35], [-8.44, 7.16, 12.35], [-0.0, 7.16, 14.77], [-8.5, 4.79, 14.78], [-0.29, 4.93, 17.21], [-8.2, 7.1, 17.36], [-10.11, 2.38, 30.72], [-9.1, 4.29, 30.95], [-2.02, 3.33, 28.57], [-10.12, 2.37, 28.66], [-10.11, 2.37, 26.4], [-1.0, 0.47, 26.4], [-2.02, 3.33, 24.16], [-10.12, 2.37, 24.18], [-10.12, 2.38, 21.99], [-2.01, 3.33, 21.92], [-1.99, 3.33, 19.77], [-10.12, 2.38, 19.44], [-7.08, 3.33, 30.72], [-6.06, 5.24, 30.95], [-9.1, 4.28, 28.57], [-7.08, 3.33, 28.66], [-7.08, 3.33, 26.4], [-8.09, 1.42, 26.4], [-9.1, 4.29, 24.17], [-7.08, 3.33, 24.18], [-7.05, 3.31, 21.95], [-9.09, 4.28, 21.97], [-9.05, 4.23, 19.88], [-7.05, 3.35, 19.63], [-4.04, 4.29, 30.72], [-3.03, 6.19, 30.95], [-6.07, 5.24, 28.57], [-4.04, 4.28, 28.66], [-4.04, 4.28, 26.4], [-5.05, 2.37, 26.4], [-6.06, 5.23, 24.19], [-4.04, 4.28, 24.17], [-4.01, 4.26, 21.92], [-6.06, 5.24, 21.99], [-6.01, 5.25, 19.93], [-4.01, 4.32, 19.64], [-9.1, 9.06, 30.72], [-8.09, 1.42, 30.95], [-1.01, 0.47, 28.57], [-9.1, 9.05, 28.66], [-9.1, 9.05, 26.4], [-10.11, 7.15, 26.4], [-1.01, 0.46, 24.17], [-9.11, 9.06, 24.17], [-9.12, 9.06, 21.91], [-1.03, 0.48, 21.97], [-1.07, 0.53, 19.89], [-9.15, 9.08, 19.64], [-6.06, 0.47, 30.72], [-5.05, 2.38, 30.95], [-8.09, 1.42, 28.57], [-6.07, 0.47, 28.66], [-6.06, 0.47, 26.4], [-7.08, 8.1, 26.4], [-8.09, 1.42, 24.16], [-6.07, 0.47, 24.17], [-6.1, 0.49, 21.92], [-8.11, 1.43, 21.92], [-8.12, 1.43, 19.78], [-6.1, 0.44, 19.64], [-3.03, 1.42, 30.72], [-2.02, 3.33, 30.95], [-5.05, 2.37, 28.57], [-3.03, 1.42, 28.66], [-3.03, 1.42, 26.4], [-4.04, 9.05, 26.4], [-5.06, 2.38, 24.15], [-3.03, 1.43, 24.18], [-3.07, 1.44, 21.96], [-5.06, 2.38, 21.86], [-5.06, 2.38, 19.63], [-3.06, 1.41, 19.64], [-8.09, 6.2, 30.72], [-7.08, 8.1, 30.95], [-10.12, 7.15, 28.57], [-8.09, 6.19, 28.66], [-8.09, 6.19, 26.4], [-9.1, 4.28, 26.4], [-10.12, 7.15, 24.16], [-8.09, 6.19, 24.16], [-8.11, 6.2, 21.95], [-10.12, 7.15, 21.9], [-10.12, 7.15, 19.75], [-8.08, 6.15, 19.43], [-5.05, 7.15, 30.72], [-4.04, 9.06, 30.95], [-7.08, 8.1, 28.57], [-5.05, 7.15, 28.66], [-5.05, 7.15, 26.4], [-6.06, 5.24, 26.4], [-7.09, 8.11, 24.17], [-5.06, 7.15, 24.19], [-5.06, 7.15, 21.99], [-7.09, 8.1, 21.94], [-7.11, 8.07, 19.82], [-5.06, 7.15, 19.72], [-2.02, 8.1, 30.72], [-1.0, 0.47, 30.95], [-4.04, 9.05, 28.57], [-2.02, 8.1, 28.66], [-2.02, 8.1, 26.4], [-3.03, 6.19, 26.4], [-4.04, 9.06, 24.19], [-2.02, 8.1, 24.16], [-2.0, 8.1, 21.95], [-4.05, 9.06, 21.99], [-4.1, 9.05, 19.93], [-2.04, 8.16, 19.43], [-1.0, 5.24, 30.72], [-10.11, 7.15, 30.95], [-3.03, 6.19, 28.57], [-1.01, 5.24, 28.66], [-1.0, 5.24, 26.4], [-2.02, 3.33, 26.4], [-3.03, 6.18, 24.17], [-1.0, 5.24, 24.17], [-0.99, 5.24, 21.91], [-3.03, 6.2, 21.94], [-3.0, 6.24, 19.82], [-0.96, 5.22, 19.64]], "relaxed_positions_A": [[-6.75, 9.54, 7.45], [-5.06, 2.38, 7.71], [-6.75, 2.38, 9.94], [-5.06, 9.54, 9.85], [-6.75, 0.0, 12.35], [-5.06, 2.39, 12.35], [-6.79, 2.37, 14.66], [-5.0, -0.0, 14.69], [-6.47, 0.14, 17.14], [-5.06, 2.39, 16.76], [-6.75, 4.77, 7.45], [-5.06, 7.15, 7.71], [-6.75, 7.16, 9.94], [-5.06, 4.77, 9.85], [-6.75, 4.77, 12.35], [-5.06, 7.16, 12.35], [-6.73, 7.13, 14.81], [-5.12, 4.77, 14.69], [-7.04, 4.56, 17.13], [-5.06, 7.15, 17.55], [-3.37, 9.54, 7.45], [-1.68, 2.38, 7.71], [-3.37, 2.38, 9.94], [-1.69, 9.54, 9.85], [-3.37, 0.0, 12.35], [-1.69, 2.39, 12.35], [-3.33, 2.4, 14.66], [-1.61, 9.53, 14.72], [-3.09, 0.22, 17.13], [-1.56, 2.39, 16.99], [-3.37, 4.77, 7.45], [-1.68, 7.15, 7.71], [-3.37, 7.16, 9.94], [-1.69, 4.77, 9.85], [-3.37, 4.77, 12.35], [-1.69, 7.16, 12.35], [-3.39, 7.18, 14.82], [-1.75, 4.82, 14.72], [-3.65, 4.63, 17.14], [-1.94, 7.18, 17.3], [-10.12, 9.54, 7.45], [-8.43, 2.38, 7.71], [-10.12, 2.38, 9.94], [-8.44, 9.54, 9.85], [0.0, 0.0, 12.35], [-8.44, 2.39, 12.35], [-10.12, 2.39, 14.73], [-8.38, 9.5, 14.72], [-9.79, 9.43, 17.14], [-8.57, 2.38, 16.99], [-10.12, 4.77, 7.45], [-8.43, 7.15, 7.71], [-10.12, 7.16, 9.94], [-8.44, 4.77, 9.85], [0.0, 4.77, 12.35], [-8.44, 7.16, 12.35], [-0.0, 7.16, 14.75], [-8.51, 4.79, 14.72], [-0.33, 4.89, 17.14], [-8.18, 7.14, 17.29], [-10.12, 2.38, 30.69], [-9.11, 4.29, 30.92], [-2.02, 3.33, 28.54], [-10.12, 2.38, 28.62], [-10.12, 2.38, 26.37], [-1.01, 0.47, 26.37], [-2.02, 3.33, 24.12], [-10.12, 2.38, 24.16], [-10.12, 2.38, 21.96], [-2.0, 3.32, 21.89], [-2.0, 3.32, 19.74], [-10.12, 2.38, 19.61], [-7.08, 3.34, 30.69], [-6.07, 5.25, 30.92], [-9.11, 4.29, 28.54], [-7.08, 3.33, 28.62], [-7.08, 3.33, 26.37], [-8.09, 1.43, 26.37], [-9.1, 4.28, 24.11], [-7.08, 3.33, 24.16], [-7.02, 3.31, 21.93], [-9.09, 4.28, 21.92], [-9.07, 4.25, 19.82], [-7.07, 3.36, 19.58], [-4.04, 4.29, 30.69], [-3.03, 6.2, 30.92], [-6.07, 5.24, 28.54], [-4.05, 4.29, 28.62], [-4.05, 4.29, 26.37], [-5.06, 2.38, 26.37], [-6.07, 5.24, 24.11], [-4.04, 4.29, 24.16], [-4.01, 4.27, 21.91], [-6.07, 5.25, 21.92], [-6.03, 5.25, 19.84], [-4.02, 4.31, 19.6], [-9.11, 9.06, 30.69], [-8.09, 1.43, 30.92], [-1.01, 0.47, 28.54], [-9.11, 9.06, 28.62], [-9.11, 9.06, 26.37], [-10.12, 7.15, 26.37], [-1.02, 0.47, 24.11], [-9.11, 9.06, 24.15], [-9.09, 9.04, 21.9], [-1.02, 0.48, 21.92], [-1.05, 0.51, 19.83], [-9.15, 9.09, 19.57], [-6.07, 0.47, 30.69], [-5.06, 2.38, 30.92], [-8.1, 1.43, 28.54], [-6.07, 0.47, 28.62], [-6.07, 0.47, 26.37], [-7.08, 8.11, 26.37], [-8.1, 1.43, 24.12], [-6.07, 0.47, 24.16], [-6.11, 0.49, 21.91], [-8.11, 1.43, 21.89], [-8.11, 1.44, 19.74], [-6.1, 0.45, 19.6], [-3.03, 1.43, 30.69], [-2.02, 3.34, 30.92], [-5.06, 2.38, 28.54], [-3.04, 1.43, 28.62], [-3.03, 1.43, 26.37], [-4.05, 9.06, 26.37], [-5.06, 2.38, 24.13], [-3.04, 1.43, 24.16], [-3.1, 1.44, 21.93], [-5.06, 2.38, 21.84], [-5.06, 2.38, 19.61], [-3.05, 1.4, 19.58], [-8.09, 6.2, 30.69], [-7.08, 8.11, 30.92], [-10.12, 7.15, 28.54], [-8.1, 6.2, 28.62], [-8.09, 6.2, 26.37], [-9.11, 4.29, 26.37], [-10.12, 7.15, 24.11], [-8.1, 6.2, 24.14], [-8.14, 6.21, 21.94], [-10.12, 7.15, 21.86], [-10.12, 7.15, 19.71], [-8.09, 6.16, 19.31], [-5.06, 7.16, 30.69], [-4.05, 9.06, 30.92], [-7.08, 8.11, 28.54], [-5.06, 7.15, 28.62], [-5.06, 7.15, 26.37], [-6.07, 5.24, 26.37], [-7.08, 8.11, 24.11], [-5.06, 7.15, 24.14], [-5.06, 7.15, 21.93], [-7.08, 8.09, 21.89], [-7.11, 8.08, 19.75], [-5.06, 7.15, 19.62], [-2.02, 8.11, 30.69], [-1.01, 0.47, 30.92], [-4.05, 9.06, 28.54], [-2.02, 8.11, 28.62], [-2.02, 8.11, 26.37], [-3.03, 6.2, 26.37], [-4.04, 9.06, 24.11], [-2.02, 8.1, 24.14], [-1.98, 8.09, 21.94], [-4.05, 9.06, 21.92], [-4.09, 9.06, 19.84], [-2.02, 8.14, 19.32], [-1.01, 5.25, 30.69], [-10.12, 7.15, 30.92], [-3.04, 6.2, 28.54], [-1.01, 5.24, 28.62], [-1.01, 5.24, 26.37], [-2.02, 3.33, 26.37], [-3.04, 6.2, 24.11], [-1.01, 5.24, 24.15], [-1.02, 5.26, 21.9], [-3.04, 6.21, 21.89], [-3.0, 6.23, 19.76], [-0.96, 5.21, 19.58]], "largest_force_eV_per_A": 0.078}, "notes_on_the_results": {"known_limit": "Where our DFT code holds a lanthanide's 4f shell in the core, it uses pslibrary's PAW files with an added f projector. That projector was set by agreement with VASP, so a repeat in VASP isn't wholly independent. "}, "run_times": ["structure search with the learned potential PET-MAD and D3 (180 atoms): 212 s on 16 vCPUs (AMD EPYC).", "r²SCAN+rVV10 relaxation of a slab in our DFT code, 3 runs (60 to 180 atoms): 50 to 887 s each on 16 vCPUs (Intel Xeon).", "r²SCAN+rVV10 single point of a slab in our DFT code (180 atoms): 369 s on 60 vCPUs (Intel Xeon).", "r²SCAN+rVV10 single point of a slab in our DFT code, 2 runs (60 to 120 atoms): 75 to 166 s each on 16 vCPUs (Intel Xeon)."]}